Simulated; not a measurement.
{"formula": "CdInPSe", "space_group": "R3m", "property": "Seebeck coefficient against doping and temperature", "of": {"carriers": "holes"}, "method": {"name": "Boltzmann equation at a constant relaxation time, on HSE06's bands with spin–orbit coupling, as our own script fitted them to its levels and r²SCAN's", "program": "The DFT code and BoltzTraP2 26.3.1", "known_error": "In our tests on 16 doped crystals with gaps under 1 eV in r²SCAN, it missed 66 measured coefficients by 20 μV/K in the median, and nine in ten by under 70."}, "notes": ["BoltzTraP2 interpolated the bands from 192 k-points that symmetry leaves distinct, and misses further points near the edges by about 1 meV.", "Each mass is that of one parabolic band with as many holes and the same conductivity or Seebeck coefficient.", "The values without an axis are for grains of all orientations side by side.", "While one sign of carrier conducts, the coefficient depends on how the relaxation time changes with energy, and not on its length. The second set of values has scattering in proportion to the density of states, which in doped crystals missed measurements by more, nearly always falling short, and sometimes had the wrong sign.", "Doping only moves the Fermi level in the static crystal's bands, which is crude at 10²¹ per cm³. Phonon drag and polarons are left out, and whether the crystal can be so doped or so heated isn't calculated."], "caution": "The crystal's structure or ground state is in some doubt; see the notes after the results.", "values": {"net_doping_per_cm3": [1e+18, 1e+19, 1e+20, 1e+21], "seebeck_coefficient_microvolt_per_K": {"300 K": [454, 270, 128, 51], "600 K": [594, 398, 220, 92], "900 K": [670, 473, 283, 127]}, "seebeck_coefficient_with_scattering_by_density_of_states_microvolt_per_K": {"300 K": [334, 158, 64, 27], "600 K": [478, 286, 129, 49], "900 K": [552, 366, 188, 71]}, "seebeck_coefficient_by_axis_microvolt_per_K": {"a": {"300 K": [443, 260, 123, 50], "600 K": [585, 390, 213, 90], "900 K": [662, 466, 277, 124]}, "c": {"300 K": [500, 308, 142, 54], "600 K": [621, 424, 238, 97], "900 K": [689, 492, 299, 133]}}, "conductivity_over_relaxation_time_1e18_per_ohm_m_s": {"300 K": [0.05, 0.48, 4.3, 39], "600 K": [0.043, 0.43, 4.1, 39], "900 K": [0.041, 0.41, 4.0, 38]}, "conductivity_over_relaxation_time_by_axis_1e18_per_ohm_m_s": {"a": {"300 K": [0.062, 0.58, 4.9, 40], "600 K": [0.049, 0.49, 4.6, 40], "900 K": [0.044, 0.44, 4.3, 39]}, "c": {"300 K": [0.028, 0.28, 3.2, 36], "600 K": [0.032, 0.32, 3.3, 35], "900 K": [0.033, 0.33, 3.4, 35]}}, "undoped_seebeck_coefficient_microvolt_per_K": {"900 K": -508}, "undoped_seebeck_coefficient_with_scattering_by_density_of_states_microvolt_per_K": {"900 K": -715}, "undoped_seebeck_coefficient_by_axis_microvolt_per_K": {"a": {"900 K": -496}, "c": {"900 K": -535}}, "undoped_conductivity_over_relaxation_time_1e18_per_ohm_m_s": {"900 K": 0.0015}, "undoped_conductivity_over_relaxation_time_by_axis_1e18_per_ohm_m_s": {"a": {"900 K": 0.0016}, "c": {"900 K": 0.0014}}, "undoped_carriers_of_each_sign_per_cm3": {"900 K": 5500000000000000.0}, "fermi_level_below_the_valence_band_top_eV": {"300 K": [-0.06, 0.0, 0.09, 0.3], "600 K": [-0.2, -0.08, 0.06, 0.29], "900 K": [-0.37, -0.19, 0.0, 0.27]}, "conductivity_mass_in_electron_masses": {"300 K": [0.56, 0.59, 0.66, 0.72], "600 K": [0.65, 0.66, 0.68, 0.73], "900 K": [0.69, 0.69, 0.7, 0.75]}, "seebeck_mass_in_electron_masses": {"300 K": [0.73, 0.8, 1.1, 1.7], "600 K": [1.1, 1.1, 1.2, 1.6], "900 K": [1.3, 1.3, 1.4, 1.6]}, "highest_power_factor_over_relaxation_time_1e10_W_per_m_K2_s": {"300 K": 10, "600 K": 33, "900 K": 61}, "doping_at_that_power_factor_per_cm3": {"300 K": 1e+21, "600 K": 9e+20, "900 K": 1e+21}, "seebeck_coefficient_at_that_power_factor_microvolt_per_K": {"300 K": 51, "600 K": 96, "900 K": 127}, "with_a_coefficient_of_at_least_100_microvolt_per_K": {"highest_power_factor_over_relaxation_time_1e10_W_per_m_K2_s": {"300 K": 7.5, "600 K": 33}, "doping_at_that_power_factor_per_cm3": {"300 K": 2e+20, "600 K": 8e+20}, "seebeck_coefficient_at_that_power_factor_microvolt_per_K": {"300 K": 100, "600 K": 101}}, "gap_of_these_bands_eV": 1.29}, "structure": {"cell": {"a": 4.211, "c": 20.956}, "sites": [["Cd", "3a", 0, 0, 0], ["In", "3a", 0, 0, 0.4902], ["P", "3a", 0, 0, 0.1206], ["Se", "3a", 0, 0, 0.6164]], "relaxed_in": "r²SCAN+rVV10", "starting_structure": "a calculated one, made by putting other elements into a structure from the Materials Project or the Crystallography Open Database and relaxing it with the learned potential PET-OMat"}, "ground_state": {"method": "r²SCAN+rVV10", "program": "dft", "energy_above_hull_meV_per_atom": 18, "magnetic_order": "none"}, "notes_on_the_results": {"notes": ["The bands are r²SCAN's, corrected by a fit to HSE06's own levels at 58 k-points. Near the edges the fit misses a point that is left out of it by about 2 meV, on average.", "The bands have a gap of 1.29 eV, against a gap of 0.93 eV in r²SCAN with spin–orbit coupling.", "Within 0.3 eV of their top, the valence bands have maxima at Γ (one valley), at Γ (one valley, 0.05 eV lower) and at Γ (one valley, 0.25 eV lower).", "The undoped values hang on the gap, and the coefficient above all on the assumption that electrons and holes have the same relaxation time. At 900 K they hold only for a perfect crystal, since a real one's defects can outnumber so few carriers. At 300 and 600 K the gap is too wide for the sums to give them.", "The highest power factor is sought among the dopings of 10¹⁷ to 10²¹ per cm³ that give the coefficient the carriers' own sign, and leave the Fermi level within 0.5 eV of the gap. At 300 and 900 K it is still rising at one of those limits. At 300 and 600 K its coefficient is under 100 μV/K in size, so the carriers' own conduction of heat would leave a poor thermoelectric.", "The remaining notes are on the crystal's structure and ground state.", "At its size, the gap in r²SCAN+rVV10 is typically 20 to 40% too narrow, by our tests, and can be under half the real one."]}, "run_times": {"this_property": ["r²SCAN single point, 2 runs (4 atoms): 3 s (108 k-points) and 5 s (392 k-points) on 4 vCPUs (Intel Xeon).", "r²SCAN single point with band energies, 4 runs (4 atoms, 242 k-points): from 5 s (bands at 12 k-points) to 12 s (bands at 150 k-points) on 4 vCPUs (Intel Xeon), summing to 28 s.", "r²SCAN+SOC single point with band energies, 3 runs (4 atoms, 196 k-points): from 23 s (bands at 10 k-points) to 35 s (bands at 48 k-points) on 4 vCPUs (Intel Xeon), summing to 83 s.", "r²SCAN+SOC single point with band energies, 2 runs (4 atoms, 196 k-points): 28 s (bands at 73 k-points) and 29 s (bands at 91 k-points) on 16 vCPUs (Intel Xeon).", "Gaussian-process model of a hybrid's correction to the bands, 3 runs: 1 to 2 s each on 4 vCPUs (AMD EPYC), summing to 5 s.", "HSE06+SOC single point with band energies, 2 runs (4 atoms, 64 k-points, light settings): 4.1 min (bands at 20 k-points) and 6.2 min (bands at 28 k-points) on 16 vCPUs (Intel Xeon).", "BoltzTraP2, band interpolation and Boltzmann transport (4 atoms, 12 bands, 192 irreducible k-points): 18 s on 4 vCPUs (AMD EPYC).", "BoltzTraP2, band interpolation and search for valleys (4 atoms, 12 bands, 192 irreducible k-points): 19 s on 4 vCPUs (AMD EPYC).", "Together these used 3.2 vCPU-hours."]}}